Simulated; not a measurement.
{"formula": "Ba6P3O", "space_group": "Cmc2_1", "property": "electric field gradients and quadrupole couplings", "method": {"name": "r²SCAN+rVV10", "program": "dft", "known_error": "In our tests on 74 crystals, none a known magnet or with a U, 83 quadrupole couplings lay typically 10% from the measured ones, but small ones can be far off, and in four salts with nearly degenerate d orbitals Fe's Mössbauer splittings were mostly 1.6 to 3 times too large."}, "notes": ["The gradients are for atoms at rest. Vzz is the tensor's principal value of largest size. A coupling is the size of eQVzz/h, for the isotope's tabulated quadrupole moment Q (Stone, IAEA, INDC(NDS)-0833, 2021). A site's number counts its element's sites in the structure's order.", "The gradients are those of the magnetic state, whose order, uneven filling of the orbitals or slight distortion can give a site a gradient or an asymmetry that the structure's symmetry forbids. Where it makes a site's atoms differ, the largest is given. An NQR line leaves out the hyperfine field of that order, which would split it.", "The remaining notes are on the crystal's structure and ground state.", "r²SCAN+rVV10 can give a metal moments that are too large, or that the real one lacks, and can choose the wrong order."], "caution": "Some of these results are doubtful; see the notes after them.", "structure": {"cell": {"a": 12.426, "b": 15.492, "c": 7.507}, "sites": [["Ba", "4a", 0, 0.0365, 0], ["Ba", "4a", 0, 0.212, 0.4844], ["Ba", "8b", 0.1515, 0.2607, 0.9964], ["Ba", "8b", 0.1534, 0.4837, 0.4661], ["P", "4a", 0, 0.3796, 0.7447], ["P", "8b", 0.1817, 0.1051, 0.6967], ["O", "4a", 0, 0.1787, 0.1475]], "relaxed_in": "r²SCAN+rVV10", "starting_structure": "a calculated one from the Alexandria database"}, "values": {"sites": {"Ba1": {"Vzz_1e21_V_per_m2": 9.29, "asymmetry": 0.52, "isotope": "137Ba", "quadrupole_coupling_size_MHz": 53.0, "highest_NQR_line_MHz": 27.7}, "Ba2": {"Vzz_1e21_V_per_m2": -17.5, "asymmetry": 0.32, "isotope": "137Ba", "quadrupole_coupling_size_MHz": 100, "highest_NQR_line_MHz": 50.9}, "Ba3": {"Vzz_1e21_V_per_m2": -12.3, "asymmetry": 0.72, "isotope": "137Ba", "quadrupole_coupling_size_MHz": 70.2, "highest_NQR_line_MHz": 38.0}, "Ba4": {"Vzz_1e21_V_per_m2": 7.02, "asymmetry": 0.5, "isotope": "137Ba", "quadrupole_coupling_size_MHz": 40.1, "highest_NQR_line_MHz": 20.9}, "P1": {"Vzz_1e21_V_per_m2": 1.9, "asymmetry": 0.84}, "P2": {"Vzz_1e21_V_per_m2": -1.76, "asymmetry": 0.78}, "O": {"Vzz_1e21_V_per_m2": -0.98, "asymmetry": 0.02, "Vzz_axis": "at 27° to its shortest bond (to Ba)", "isotope": "17O", "quadrupole_coupling_size_MHz": 0.604, "highest_NQR_line_MHz": 0.181}}}, "ground_state": {"method": "r²SCAN+rVV10", "program": "dft", "energy_above_hull_meV_per_atom": 58, "magnetic_order": "ferromagnetic", "kind_of_order_is_decided_in_this_method": false}, "notes_on_the_results": {"notes": ["Among the atoms of O, Vzz lies along 2 different directions.", "By Löwdin's projections, O's p orbital along the axis of Vzz holds 1.66 electrons, and the two across it 1.65 each on average. These counts move charge from anions to cations, so they compare only between sites with like neighbours, and to about 0.03 electron. In our tests an imbalance of under 0.2 electron followed the gradient poorly.", "At Ba1, Ba2, Ba3, Ba4, P1 and P2, a coarser mesh of k-points may change the gradient by up to a quarter, or by 0.04 × 10²¹ V/m² where it is small.", "Where the asymmetry is near 1, Vzz's sign and axis say little.", "The remaining notes are on the crystal's structure and ground state.", "The magnetic order is undecided, since no order with opposed spins was tried."]}, "run_times": {"this_property": ["r²SCAN+rVV10 single point with electric field gradients, 2 runs (20 atoms, spin-polarised): 99 s (120 k-points) and 3.2 min (250 k-points) on 16 vCPUs (AMD EPYC).", "r²SCAN+rVV10 single point (20 atoms, 120 k-points, spin-polarised): 2.4 min on 16 vCPUs (AMD EPYC).", "Together these used 1.9 vCPU-hours."]}}